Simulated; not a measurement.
{"material": "amorphous SiO₂/largely crystalline HfO₂ with an oxide layer of Ba", "family": "dipole layers between amorphous silica and largely crystalline hafnia", "design": {"dopant": "Ba", "codopant": null, "share": 50}, "added_cations_1e14_per_cm2": {"Ba": 7.26}, "method": "Learned potentials made this structure. NEP89 quenched the two films, and PET-MAD relaxed them, and then, with every mass set to 25 u, melted the middle of the stack at 5000 K, held it at 3200 K for 4.5 ps, cooled it to 1400 K in 9 ps and then to 100 K, and relaxed it. r²SCAN at 500 eV (PAW, Γ point, dipole correction) then relaxed it for up to 12 steps, towards 0.12 eV/Å. Atoms tagged 0 stayed where the potentials put them, and those tagged 2 moved as one body. The undoped stacks' and crystalline oxides' values were calculated beforehand in the DFT code, with the same PAW files. A threshold shift is the vacuum step of a blank, which is the same stack with a layer of HfO₂, less this stack's.", "check_against_measurements": "This method missed its check: for six elements, differences between mean shifts were 0.32 V off, where 0.25 was allowed and predicting no change gives 0.44. That supports a large change's direction, and not its size. The other quantities are unchecked. No measured shift was compared for Ba.", "limits": "There is no silicon channel, gate metal or fixed charge, and the layer was put at the interface by hand. The potentials have no explicit long-range electrostatics. PET-MAD's energies favour large dipoles more than r²SCAN's do, so it probably exaggerates differences between layers. The slab's free faces can set its gap. The melt's height is fixed by an assumed volume for each oxide, which the added thickness mostly repeats.", "note": "This is one small glass. Its step scatters from glass to glass by 0.6 to 1.2 V, depending on the layer, so only the mean of many is a prediction. A state's shares are as the DFT code divides it among the atoms, and another division would give other shares.", "zero_of_the_shifts": "The blank only adds HfO₂ to HfO₂, which should shift nothing, yet its vacuum step lies 0.26 ± 0.05 V from that of the stack with no layer, for an unknown cause. So the zero of these shifts is unsure by about that much, and those from the blank were mostly more negative than the measured ones.", "threshold_shift_of_all_cells_V": {"mean": -1.329, "standard_error": 0.079, "cells": 126, "mean_from_the_stack_with_no_layer": -1.066}, "r2SCAN": {"vacuum_step_hafnia_less_silica_eV": -1.774, "slab_gap_eV": 3.559, "highest_filled_state_shares": {"O": 0.93, "Si": 0.03, "Hf": 0.0, "Ba": 0.03}, "lowest_empty_state_shares": {"O": 0.39, "Si": 0.0, "Hf": 0.6, "Ba": 0.0}, "threshold_shift_V": -0.081, "largest_force_left_eV_per_angstrom": 0.094, "dopants": {"Ba": {"effective_coordination_number": 5.6, "oxygen_bond_angstrom": 2.705, "share_of_its_oxygens_on_Si": 0.62, "share_of_its_oxygens_on_Hf": 0.48}}, "Si_O_Si_bridges": 42, "oxygens_on_one_Si": 12, "O_O_bonds": 0}, "structure_from_the_learned_potentials": {"cell_angstrom": [10.5, 10.5, 30.0], "elements": "O O O O O O O O O O Si O O Si O Si O Si Si Si O O Si O Si Si O O O O O O O O O Si Si Si Si O O O O Si Si Si Si O O O O O O Si O Si Si Si O Si Si O O O Si O O O O O O O Hf O O Hf O O O Hf Hf O Hf O Hf Hf Hf Hf O Hf O O Hf O O O Hf Hf Hf O O O O O O O O O O O O Hf Hf O Hf Hf O O O Hf O O Hf O O O O O Hf O O O O O O Hf O O Hf O O O O Hf Ba Ba Ba Ba O Ba Ba O Ba O Ba O O O O O", "tags": "0000001010011001100101110011100000010111111100110101001010111010101111111112112222111122112121221122222111122212112212111111212121221221221122221111111111111111", "positions_angstrom": [[5.554, 1.892, 6.332], [6.562, 4.452, 5.824], [10.26, 9.547, 7.77], [0.335, 1.472, 8.889], [4.855, 10.169, 7.697], [3.696, 0.195, 5.356], [7.676, 2.631, 17.001], [0.95, 10.071, 5.443], [0.573, 9.357, 12.999], [6.982, 8.707, 7.798], [5.445, 3.518, 6.627], [2.819, 9.067, 11.659], [1.711, 0.958, 11.991], [2.313, 3.588, 6.26], [0.058, 5.784, 8.035], [4.682, 6.519, 9.821], [2.385, 6.495, 12.168], [0.138, 5.9, 6.421], [1.889, 1.726, 8.492], [3.484, 7.685, 12.157], [4.656, 7.613, 8.602], [1.005, 5.456, 10.458], [8.97, 2.965, 16.061], [7.92, 3.827, 9.882], [2.177, 0.62, 5.816], [10.296, 10.442, 9.098], [3.971, 4.714, 12.161], [8.674, 5.293, 13.332], [7.042, 1.459, 10.757], [8.821, 9.131, 5.739], [3.919, 3.954, 6.169], [5.776, 3.847, 8.217], [0.394, 7.495, 6.071], [2.238, 0.575, 7.425], [6.264, 9.827, 5.556], [2.69, 2.05, 11.293], [7.304, 8.705, 6.184], [9.3, 3.855, 13.431], [10.355, 6.033, 9.598], [9.265, 4.529, 16.38], [8.746, 10.475, 9.574], [6.108, 5.756, 9.963], [4.739, 7.383, 11.191], [2.543, 5.103, 11.171], [7.601, 5.665, 6.267], [6.919, 4.729, 9.021], [7.465, 10.386, 10.588], [4.93, 3.328, 14.193], [7.612, 5.646, 7.889], [3.409, 5.553, 9.802], [9.173, 5.46, 5.82], [0.274, 3.534, 13.929], [2.057, 3.175, 7.808], [10.387, 9.056, 6.227], [0.694, 9.735, 10.26], [5.102, 0.3, 6.213], [5.03, 7.689, 14.992], [5.566, 8.991, 8.563], [8.916, 2.857, 12.098], [1.399, 9.86, 11.731], [4.866, 3.446, 12.597], [7.103, 7.134, 5.73], [6.364, 3.626, 11.986], [1.957, 2.213, 5.394], [7.571, 2.906, 11.193], [1.336, 4.87, 5.91], [6.147, 9.574, 9.976], [6.598, 7.368, 14.789], [2.029, 3.519, 11.32], [9.128, 6.767, 10.148], [2.881, 1.59, 9.746], [4.138, 2.079, 12.026], [0.243, 5.304, 17.4], [1.03, 9.761, 20.491], [0.336, 9.471, 17.472], [1.248, 7.215, 23.111], [2.578, 6.93, 18.814], [10.31, 1.524, 18.863], [8.247, 5.849, 24.587], [9.998, 4.55, 24.216], [4.75, 1.966, 23.114], [4.75, 5.846, 24.583], [10.103, 5.824, 20.526], [8.304, 6.675, 20.972], [1.321, 3.214, 19.52], [1.381, 0.728, 17.444], [6.496, 9.799, 24.213], [6.5, 4.553, 24.214], [4.713, 9.078, 15.766], [6.458, 0.438, 20.5], [6.496, 8.326, 22.821], [6.201, 4.155, 19.662], [1.247, 1.964, 23.116], [10.006, 4.317, 19.241], [1.246, 8.655, 24.636], [8.246, 0.597, 24.591], [4.837, 2.915, 18.971], [9.904, 0.558, 20.565], [9.996, 9.8, 24.214], [2.999, 3.076, 22.83], [9.998, 3.076, 22.828], [8.245, 8.656, 24.633], [4.751, 3.406, 24.641], [4.802, 9.756, 20.361], [2.644, 9.759, 18.558], [4.751, 6.743, 20.847], [3.313, 4.142, 19.625], [4.744, 0.597, 24.586], [9.998, 8.326, 22.824], [2.998, 8.327, 22.824], [0.902, 6.493, 16.056], [8.247, 7.214, 23.109], [2.907, 5.871, 20.504], [10.211, 6.892, 18.718], [4.747, 7.214, 23.11], [2.999, 4.55, 24.216], [1.228, 1.77, 21.023], [1.248, 5.845, 24.584], [4.727, 1.731, 20.884], [6.542, 5.964, 20.243], [1.471, 3.77, 17.526], [1.277, 4.637, 20.939], [1.172, 8.361, 19.032], [2.352, 0.683, 15.846], [8.248, 3.407, 24.641], [9.944, 1.684, 16.366], [9.995, 5.797, 22.629], [8.299, 10.128, 19.558], [8.248, 1.964, 23.116], [8.205, 1.642, 21.061], [1.247, 3.404, 24.644], [2.99, 0.548, 22.63], [6.29, 1.231, 18.687], [2.998, 5.799, 22.63], [9.993, 0.548, 22.631], [3.037, 0.31, 20.403], [4.747, 8.654, 24.637], [6.495, 0.548, 22.63], [8.302, 0.911, 17.818], [6.783, 6.74, 18.483], [1.245, 0.596, 24.588], [6.499, 5.798, 22.626], [6.5, 3.077, 22.827], [2.996, 9.802, 24.214], [5.104, 1.106, 15.628], [6.334, 4.803, 15.894], [2.49, 4.342, 14.93], [8.461, 7.841, 16.695], [7.803, 10.22, 16.441], [9.345, 0.561, 13.68], [7.515, 7.128, 12.147], [4.684, 3.175, 17.097], [1.954, 8.598, 15.116], [4.159, 7.925, 13.589], [4.74, 8.229, 18.163], [8.342, 2.947, 14.551], [7.863, 9.769, 12.001], [1.184, 7.145, 20.949], [2.75, 1.691, 18.89], [4.288, 6.472, 15.764]]}, "structure_after_r2SCAN": {"cell_angstrom": [10.5, 10.5, 30.0], "elements": "O O O O O O O O O O Si O O Si O Si O Si Si Si O O Si O Si Si O O O O O O O O O Si Si Si Si O O O O Si Si Si Si O O O O O O Si O Si Si Si O Si Si O O O Si O O O O O O O Hf O O Hf O O O Hf Hf O Hf O Hf Hf Hf Hf O Hf O O Hf O O O Hf Hf Hf O O O O O O O O O O O O Hf Hf O Hf Hf O O O Hf O O Hf O O O O O Hf O O O O O O Hf O O Hf O O O O Hf Ba Ba Ba Ba O Ba Ba O Ba O Ba O O O O O", "tags": "0000001010011001100101110011100000010111111100110101001010111010101111111112112222111122112121221122222111122212112212111111212121221221221122221111111111111111", "positions_angstrom": [[5.554, 1.892, 6.332], [6.562, 4.452, 5.824], [10.26, 9.547, 7.77], [0.335, 1.472, 8.889], [4.855, 10.169, 7.697], [3.696, 0.195, 5.356], [6.78, 2.468, 16.833], [0.95, 10.071, 5.443], [0.584, 9.262, 12.913], [6.982, 8.707, 7.798], [5.445, 3.518, 6.627], [2.844, 9.125, 11.523], [1.591, 0.957, 11.976], [2.313, 3.588, 6.26], [0.058, 5.784, 8.035], [4.666, 6.534, 9.847], [2.319, 6.564, 12.16], [0.138, 5.9, 6.421], [1.889, 1.726, 8.492], [3.416, 7.751, 12.146], [4.656, 7.613, 8.602], [0.972, 5.511, 10.471], [8.189, 2.835, 16.079], [7.827, 3.804, 9.944], [2.177, 0.62, 5.816], [10.296, 10.442, 9.098], [3.867, 4.744, 12.206], [8.566, 5.334, 13.417], [6.959, 1.434, 10.774], [8.821, 9.131, 5.739], [3.919, 3.954, 6.169], [5.776, 3.847, 8.217], [0.394, 7.495, 6.071], [2.238, 0.575, 7.425], [6.264, 9.827, 5.556], [2.592, 2.078, 11.315], [7.304, 8.705, 6.184], [9.019, 3.841, 13.528], [10.318, 6.038, 9.593], [8.44, 4.381, 16.535], [8.753, 10.506, 9.602], [6.094, 5.769, 9.958], [4.711, 7.376, 11.245], [2.493, 5.14, 11.204], [7.601, 5.665, 6.267], [6.919, 4.729, 9.021], [7.474, 10.386, 10.626], [4.682, 3.383, 14.324], [7.612, 5.646, 7.889], [3.385, 5.575, 9.838], [9.173, 5.46, 5.82], [-0.05, 3.397, 14.105], [2.057, 3.175, 7.808], [10.387, 9.056, 6.227], [0.702, 9.694, 10.208], [5.102, 0.3, 6.213], [4.509, 7.701, 15.12], [5.566, 8.991, 8.563], [8.771, 2.899, 12.147], [1.394, 9.83, 11.668], [4.707, 3.474, 12.721], [7.103, 7.134, 5.73], [6.206, 3.569, 12.071], [1.957, 2.213, 5.394], [7.42, 2.889, 11.246], [1.336, 4.87, 5.91], [6.174, 9.539, 9.987], [6.055, 7.266, 15.123], [1.934, 3.547, 11.333], [9.054, 6.712, 10.141], [2.851, 1.609, 9.779], [3.979, 2.092, 12.158], [-0.566, 5.166, 17.526], [0.164, 9.658, 20.696], [-0.545, 9.332, 17.706], [0.374, 7.118, 23.301], [1.79, 6.857, 19.016], [9.447, 1.406, 19.051], [7.373, 5.752, 24.776], [9.124, 4.453, 24.405], [3.876, 1.869, 23.304], [3.876, 5.749, 24.773], [9.237, 5.71, 20.689], [7.439, 6.563, 21.15], [0.449, 3.105, 19.691], [0.493, 0.571, 17.58], [5.622, 9.702, 24.403], [5.626, 4.456, 24.404], [4.115, 9.056, 15.931], [5.594, 0.417, 20.692], [5.622, 8.229, 23.011], [5.284, 4.118, 19.714], [0.373, 1.867, 23.305], [9.142, 4.194, 19.407], [0.372, 8.558, 24.826], [7.372, 0.5, 24.78], [3.919, 2.821, 19.094], [9.038, 0.442, 20.753], [9.122, 9.703, 24.404], [2.124, 2.979, 23.019], [9.124, 2.979, 23.017], [7.37, 8.559, 24.823], [3.877, 3.309, 24.83], [3.957, 9.722, 20.512], [1.784, 9.66, 18.753], [3.88, 6.653, 21.054], [2.429, 4.054, 19.788], [3.87, 0.5, 24.775], [9.124, 8.229, 23.014], [2.124, 8.23, 23.013], [0.285, 6.276, 16.24], [7.373, 7.117, 23.298], [2.046, 5.771, 20.687], [9.42, 6.75, 18.876], [3.873, 7.118, 23.299], [2.125, 4.453, 24.406], [0.37, 1.672, 21.207], [0.374, 5.748, 24.774], [3.848, 1.68, 21.064], [5.654, 5.88, 20.436], [0.629, 3.626, 17.697], [0.405, 4.538, 21.108], [0.349, 8.248, 19.239], [1.281, 0.403, 15.892], [7.374, 3.31, 24.83], [9.124, 1.578, 16.566], [9.121, 5.7, 22.818], [7.405, 10.074, 19.772], [7.374, 1.866, 23.305], [7.356, 1.588, 21.256], [0.373, 3.307, 24.833], [2.116, 0.451, 22.819], [5.487, 1.303, 18.9], [2.124, 5.702, 22.819], [9.119, 0.451, 22.82], [2.162, 0.232, 20.584], [3.873, 8.557, 24.827], [5.621, 0.451, 22.819], [7.43, 0.942, 18.038], [5.91, 6.704, 18.708], [0.37, 0.499, 24.778], [5.625, 5.701, 22.816], [5.626, 2.98, 23.016], [2.122, 9.704, 24.404], [4.67, 1.057, 15.612], [5.587, 4.838, 16.35], [2.042, 4.261, 15.254], [7.713, 7.879, 16.998], [6.851, 10.15, 16.837], [9.7, 0.781, 13.668], [7.465, 7.164, 12.136], [3.799, 3.062, 17.2], [1.415, 8.304, 15.143], [3.933, 8.085, 13.622], [3.917, 8.223, 18.308], [7.955, 2.881, 14.491], [7.904, 9.789, 12.04], [0.32, 7.042, 21.132], [1.898, 1.589, 19.049], [3.562, 6.517, 15.74]]}, "run_times": ["melt and quench of 2 cells with the learned potential PET-MAD, 64 runs (160 atoms): 2,282 to 7,462 s each on 4 vCPUs (AMD EPYC, Intel Xeon).", "r²SCAN relaxation, 126 runs (160 atoms): 100 to 864 s each on 16 vCPUs (AMD EPYC, Intel Xeon).", "HSE06 single point, 4 runs (160 atoms): 441 to 710 s each on 16 vCPUs (AMD EPYC, Intel Xeon)."]}